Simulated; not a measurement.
{"formula": "HoRu2P2", "space_group": "I4/mmm", "property": "plasma frequency and Fermi velocity", "method": {"name": "r²SCAN", "program": "Our DFT code and BoltzTraP2 26.3.1", "known_error": "In our tests on 28 metals, its plasma frequencies missed the measured ones by 13% in the median and were mostly too high, most of all in the magnets Fe and FeSn, at 1.7 and 2.6 times the measured."}, "notes": ["BoltzTraP2 interpolated the bands from 264 irreducible k-points. The sums over the Fermi surface are at 300 K, without spin–orbit coupling. The plasma frequency is Drude's, unscreened. All electrons are taken to have one mean free path λ, which isn't calculated. Correlations that make electrons heavier are left out.", "The remaining notes are on the crystal's structure and ground state.", "Ho is calculated as trivalent, with its 4f electrons held in the core, so their moment and levels are left out. Its PAW file is pslibrary's, regenerated with an added f projector that was set by agreement with VASP."], "values": {"plasma_frequency_eV": 4.37, "rms_fermi_velocity_1e5_m_per_s": 5.58, "resistivity_times_mean_free_path_1e-16_ohm_m2": 15.9, "lowest_plasma_frequency_eV": 3.78, "highest_plasma_frequency_eV": 5.36, "resistivity_times_mean_free_path_along_best_axis_1e-16_ohm_m2": 11.4, "resistivity_times_mean_free_path_along_worst_axis_1e-16_ohm_m2": 19.7}, "structure": {"cell": {"a": 4.026, "c": 9.482}, "sites": [["Ho", "2a", 0, 0, 0], ["Ru", "4d", 0, 0.5, 0.25], ["P", "4e", 0, 0, 0.3752]], "relaxed_in": "r²SCAN", "starting_structure": "a calculated one from the Materials Project"}, "ground_state": {"method": "r²SCAN", "program": "our DFT code", "energy_above_hull_meV_per_atom": 0, "magnetic_order_without_4f_moments": "none"}, "notes_on_the_results": {"notes": ["The plasma frequency is 3.78 eV in the ab plane and 5.36 along c, with a root mean square of 4.37. On their own k-mesh, these sums have 0.36 states per eV and atom at the Fermi level.", "The resistivity times λ is 19.7 × 10⁻¹⁶ Ω m² in the ab plane and 11.4 along c, with a harmonic mean of 15.9."]}, "run_times": {"this_property": ["Our DFT code, r²SCAN single point with band energies, 3 runs (5 atoms, 600 k-points): from 9 s (bands at 100 k-points) to 13 s (bands at 320 k-points) on 4 vCPUs (AMD EPYC), summing to 34 s.", "BoltzTraP2, band interpolation and Boltzmann transport, 2 runs (5 atoms, 4 bands): 6 s (264 irreducible k-points) and 8 s (100 irreducible k-points) on 4 vCPUs (AMD EPYC).", "Together these used 3.2 vCPU-minutes."]}}